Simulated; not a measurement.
{"formula": "Cs2IrOCl5", "space_group": "Cmcm", "property": "lattice thermal conductivity", "of": {"temperature_K": 300}, "method": {"name": "the phonons' Boltzmann equation with three-phonon, four-phonon and isotope scattering but none by spins, and wave-like tunnelling between branches, on forces from r²SCAN+rVV10", "program": "The DFT code, phono3py 4.13 and FourPhonon 1.3, with our own scripts for the force constants", "known_error": "In our test of r²SCAN near 300 K on 7 crystals with such strongly damped phonons, it was typically a factor of 1.4 from the measured value, and mostly too low. None of those was a metal or a magnet, or held hydrogen."}, "notes": ["The crystal is taken as perfectly ordered, and any mixing of its elements on one kind of site, as in a solid solution, would usually lower the conductivity, and greatly if their masses differ widely.", "The conductivity is a mean over directions, for the perfect lattice as it is at 0 K, whether or not that survives to this temperature.", "The force constants were fitted to the forces in 40 randomly displaced supercells, with Born charges found by perturbation theory with PBEsol+U, on the crystal as relaxed in that, with a U of 2.5 eV on Ir.", "The strongest bonds set the cubic forces' share, which says little of a loosely held atom.", "The carriers' medians are weighted by the heat that each mode carries, and that of the free path needn't be the product of the other two. These medians follow whichever modes still carry the heat, so more scattering can raise them.", "Branches are counted from the lowest at each wavevector.", "The phonons' mesh has 378 wavevectors, and a listed mode's share of the heat is that of all its equivalent wavevectors together. The modes nearest Γ also stand for the longer waves that the mesh misses, so their shares, and those of the lowest frequencies, depend on the mesh. The four-phonon rates are sampled at random, so the lifetime and share of a mode that is scattered mostly that way can be far off.", "Tunnelling between branches is in the conductivity, and is left out of the shares of the heat and of the medians.", "An element's sites are numbered in the order in which the structure lists them.", "The heat capacity and the diffusivity too are the vibrations' alone.", "Wavevectors q are in the reciprocal axes of the conventional cell. After ≡ comes the shortest equivalent one.", "The values leave out spin–orbit coupling.", "The remaining notes are on the crystal's structure and ground state.", "Without a U, the gap in r²SCAN+rVV10 of a compound with moments on an open d shell can be several times too narrow.", "The magnetic orders were compared without spin–orbit coupling, which is strong on Ir, and can change which is lowest.", "r²SCAN+rVV10 can choose the wrong magnetic order, or give one to a crystal that really has none."], "caution": "Some of these results are doubtful; see the notes after them.", "structure": {"cell": {"a": 7.086, "b": 16.304, "c": 8.526}, "sites": [["Cs", "4c", 0, 0.0316, 0.25], ["Cs", "4c", 0, 0.7255, 0.25], ["Ir", "4c", 0, 0.3896, 0.25], ["O", "4c", 0, 0.4987, 0.25], ["Cl", "4c", 0, 0.2419, 0.25], ["Cl", "16h", 0.2351, 0.3832, 0.0554]], "relaxed_in": "r²SCAN+rVV10", "starting_structure": "a calculated one from the Materials Project"}, "values": {"conductivity_W_per_m_K": 0.43, "conductivity_by_axis_W_per_m_K": {"a": 0.55, "b": 0.35, "c": 0.4}, "isotopically_pure_conductivity_W_per_m_K": 0.44, "conductivity_in_100_nm_grains_W_per_m_K": 0.38, "conductivity_by_axis_within_one_100_nm_grain_W_per_m_K": {"a": 0.48, "b": 0.31, "c": 0.35}, "frequency_below_which_heat_is_carried_in_100_nm_grains_cm-1": {"50%": 23, "90%": 66}, "percent_of_heat_by_the_lowest_three_branches_in_100_nm_grains": 66, "lattice_thermal_diffusivity_mm2_per_s": 0.31, "isochoric_heat_capacity_MJ_per_m3_K": 1.39, "heat_carriers": {"median_free_path_nm": 9.9, "median_speed_km_per_s": 1.4, "median_lifetime_ps": 6.6, "percent_of_heat_capacity_that_carries_half_the_heat": 0.62}, "frequency_below_which_heat_is_carried_cm-1": {"50%": 22, "90%": 61}, "percent_of_heat_by_frequency_cm-1": {"0 to 10": 8, "10 to 20": 36, "20 to 30": 24, "30 to 40": 7, "40 to 50": 7, "50 to 60": 7, "60 to 70": 3, "70 to 80": 2, "80 to 90": 1, "over 90": 5}, "percent_of_heat_by_branch": {"1": 24, "2": 23, "3": 24, "4": 3, "5": 2, "6": 1, "7 to 54": 23}, "modes_that_carry_the_most_heat": [{"branch": 3, "at": "q = (1/9, 0, 0)", "equivalent_wavevectors": 2, "frequency_cm-1": 15, "speed_km_per_s": 2.8, "lifetime_ps": 31, "percent_of_heat": 5.3}, {"branch": 3, "at": "q = (0, 0, 1/7)", "equivalent_wavevectors": 2, "frequency_cm-1": 14, "speed_km_per_s": 2.4, "lifetime_ps": 28, "percent_of_heat": 3.9}, {"branch": 3, "at": "q = (0, 1/3, 0)", "equivalent_wavevectors": 2, "frequency_cm-1": 16, "speed_km_per_s": 2.3, "lifetime_ps": 19, "percent_of_heat": 3.1}, {"branch": 1, "at": "q = (1/9, 0, 1/7)", "equivalent_wavevectors": 4, "frequency_cm-1": 10, "speed_km_per_s": 1.3, "lifetime_ps": 35, "percent_of_heat": 2.5}, {"branch": 2, "at": "q = (1/9, 1/3, 1/7)", "equivalent_wavevectors": 8, "frequency_cm-1": 15, "speed_km_per_s": 1.4, "lifetime_ps": 15, "percent_of_heat": 2.5}, {"branch": 3, "at": "q = (1/9, 0, 1/7)", "equivalent_wavevectors": 4, "frequency_cm-1": 22, "speed_km_per_s": 2.7, "lifetime_ps": 8.1, "percent_of_heat": 2.4}, {"branch": 3, "at": "q = (1/9, 1/3, 0)", "equivalent_wavevectors": 4, "frequency_cm-1": 22, "speed_km_per_s": 2.4, "lifetime_ps": 8.4, "percent_of_heat": 2.4}, {"branch": 1, "at": "q = (1/9, 0, 0)", "equivalent_wavevectors": 2, "frequency_cm-1": 9, "speed_km_per_s": 1.6, "lifetime_ps": 36, "percent_of_heat": 2.1}], "heat_capacity_weighted_anharmonic_linewidth_percent_of_frequency": 4.9, "that_linewidth_without_four_phonon_scattering_percent": 2.8, "cubic_forces_at_classical_thermal_displacements_percent_of_harmonic": 21, "four_phonon_percent_of_heat_carrying_phonons_scattering": 26, "tunnelling_percent_of_conductivity": 27}, "ground_state": {"method": "r²SCAN+rVV10", "program": "dft", "energy_above_hull_meV_per_atom": 34, "magnetic_order": "antiferromagnetic"}, "notes_on_the_results": {"notes": ["The forces are those of the antiferromagnetic state that was calculated, at 0 K. Its spins then have less symmetry than the crystal, so the fit averages the force constants over their domains, and misses the harmonic forces by 0.7%. Heat that the spins carry is left out, and so is their scattering of phonons. That scattering would lower the lattice's part, above all where the spins are disordered. In our test at 300 K, MnF₂, MnO and MnTe, and NiO and Fe₂O₃ with a U, came out at 0.7 to 1.4 times their measured conductivities, but Cr₂O₃ at 3.4 times.", "The conductivity would be 32% higher without four-phonon scattering, and unchanged in the relaxation-time approximation.", "Our own correction for the longest sound waves, which phono3py's mesh samples poorly, gives 12% of the conductivity.", "The grains' walls are taken to scatter every phonon. The conductivity in grains includes 0.12 W/(m K) of tunnelling, which was calculated again with the walls' scattering added to the modes' widths. The values by axis within one grain include tunnelling.", "Tunnelling isn't calculated again for the mean values without four-phonon scattering and with one isotope of each element, but is held at 0.11 W/(m K).", "By the fitted force constants, the lowest optical mode at Γ is 25 cm⁻¹, with 58% of its kinetic energy on Cs (45% on Cs2 and 13% on Cs1) and 38% on Cl (23% on Cl2 and 15% on Cl1); and the lowest mode of the waves that double the cell, at the zone-boundary point q = (1, 0, 0) ≡ (0, 1, 0), is 22 cm⁻¹, moving the atoms mostly along c, with 52% of its kinetic energy on Cs (37% on Cs2 and 14% on Cs1), 29% on Cl (24% on Cl2) and 14% on Ir. Under 40 cm⁻¹ the fit can be off by tens of cm⁻¹, and can hide a weak instability. A mode can be low because its atoms are heavy, so these shares needn't show which atom is held most loosely.", "At 300 K its phonons are strongly damped. Heat then also shifts their frequencies, which is left out, and can change the value by a third or more.", "A separate calculation of its harmonic spectrum, by frozen waves, found no imaginary mode at its own wavevectors.", "The remaining notes are on the crystal's structure and ground state.", "By the formula's charges, its Ir has four 5d electrons, and in an octahedron spin–orbit coupling usually leaves such an ion with no moment (J = 0). So the real crystal may well have no moments on Ir, and no order of them. In our tests K₂OsBr₆ and Ba₂YIrO₆ kept their moments even with the coupling, though both are really non-magnetic (Warzanowski et al., doi:10.1103/PhysRevB.108.125120, 2023; and Hammerath et al., arXiv:1707.06027, 2017)."]}, "run_times": {"this_property": ["Drawing of randomly displaced supercells: 2 s on 4 vCPUs (AMD EPYC).", "r²SCAN+rVV10 single point, 44 runs (spin-polarised): from 31 s (108 atoms, 2 k-points) to 5.9 min (180 atoms, 2×2×2 k-mesh) on 16 vCPUs, summing to 59 min.", "PBEsol+U single point, 3 runs (36 atoms, spin-polarised): from 12 s (12 k-points) to 30 s (48 k-points) on 16 vCPUs (AMD EPYC), summing to 55 s.", "PBEsol+U search for the lowest filling of the orbitals (36 atoms, 4 k-points, spin-polarised, light settings): 19 s on 4 vCPUs (AMD EPYC).", "PBEsol+U relaxation (36 atoms, 12 k-points, spin-polarised, 5 steps): 28 s on 16 vCPUs (AMD EPYC).", "PBEsol+U single point with band energies, 2 runs (36 atoms, 48 k-points, spin-polarised): 83 s (bands at 50 k-points) and 92 s (bands at 47 k-points) on 16 vCPUs (AMD EPYC).", "PBEsol+U DFPT permittivity and Born charges with their ground state (36 atoms, 24 k-points, further k-points of its own for the field's response, spin-polarised): 2.9 min on 16 vCPUs (AMD EPYC).", "phono3py and FourPhonon, phonon Boltzmann transport with three-phonon scattering and randomly sampled four-phonon processes, after a fit of force constants to given forces (18 atoms, 378 three-phonon q-points): 3.5 min on 16 vCPUs (Intel Xeon).", "Together these used 18 vCPU-hours."]}}